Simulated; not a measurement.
{"series": "Core levels of the products of the adsorption of the compounds MH3 on Ru(0001), with a quarter layer of O in hcp hollows (2×2)", "what_changes": "the central atom M", "about": "These values are gathered from the members' own records, and the series may have further members that aren't given here. A pair of members is compared in the methods that have both. The methods disagree on it if two put it in opposite orders, each by more than any stated margin, and it's otherwise too close to tell if one is within that margin. Signs are counted likewise. A percentage is null where the mean size is within the margin. Agreement between methods doesn't show that they're right.", "quantities": [{"quantity": "shift of the named atom's line from the free molecule's, in eV", "methods_and_checks": ["Plane-wave PAW DFT in VASP 6.6.1, as the difference of total energies with and without a core hole, corrected on a surface for the hole's periodic images. Each functional takes the same structure, which r²SCAN+rVV10 in our DFT code relaxed, mostly from a learned potential's proposal. Each element's binding energies are tied to one measured line, so the functionals' agreement on their size shows little, and it's their changes between members that test them. The runs have a frozen core, and on our test molecules r²SCAN's 2p shifts of Al, Si, P and S were on average 6 to 7% larger than all-electron PySCF's, by up to 0.6 eV, and some metals' were off by as large a share or more. A small shift whose initial- and final-state parts nearly cancel can be off by a larger one. A member with unlike atoms of an element gives the sort that its note names. Unless the quantity names an element, that atom can be of another element from one member to the next, as the one that binds comes first. Outside metals each face has its own zero, its vacuum level, so a change of binding energy between faces includes that of their potentials, and spectra wouldn't show it as it stands. Members can differ in their site and coverage, and their own records have the known errors."], "members": [{"member": "BH3", "note": "1s of B in BH2, bonded to 2 H, and to O and 3 Ru of the surface; counted from free BH3's B bonded to 3 H; its sort is unchecked against measurements", "r²SCAN": -2.97, "RPBE": -3.26, "PBEsol": -3.03}, {"member": "PH3", "note": "2p3/2 of P in PH2, bonded to 2 H, and to 3 Ru of the surface; counted from free PH3's P bonded to 3 H; its sort is unchecked against measurements", "r²SCAN": -2.33, "RPBE": -2.46, "PBEsol": -2.17}, {"member": "AsH3", "note": "3d5/2 of As, bonded to 3 Ru of the surface; counted from free AsH3's As bonded to 3 H; its sort is unchecked against measurements", "r²SCAN": -3.45, "RPBE": -3.45, "PBEsol": -3.11}], "agreement": {"margin": 0.1, "all methods": {"on_each_member's_sign": {"agree": 3, "disagree": 0}, "on_each_pair's_order": {"agree": 2, "disagree": 0, "too_close_to_tell": 1}}, "RPBE against r²SCAN": {"on_each_member's_sign": {"agree": 3, "disagree": 0}, "on_each_pair's_order": {"agree": 3, "disagree": 0}, "mean_difference": -0.14, "mean_absolute_difference_as_percent_of_the_mean_size": 4.8, "mean_absolute_difference_in_changes_between_members_as_percent_of_their_mean_size": 25.9}, "PBEsol against r²SCAN": {"on_each_member's_sign": {"agree": 3, "disagree": 0}, "on_each_pair's_order": {"agree": 2, "disagree": 0, "too_close_to_tell": 1}, "mean_difference": 0.147, "mean_absolute_difference_as_percent_of_the_mean_size": 6.4, "mean_absolute_difference_in_changes_between_members_as_percent_of_their_mean_size": 35.7}}}, {"quantity": "shift from the substrate's own line, of a surface atom that the species has changed, in eV", "methods_and_checks": ["Plane-wave PAW DFT in VASP 6.6.1, as the difference of total energies with and without a core hole, corrected on a surface for the hole's periodic images. Each functional takes the same structure, which r²SCAN+rVV10 in our DFT code relaxed, mostly from a learned potential's proposal. Each element's binding energies are tied to one measured line, so the functionals' agreement on their size shows little, and it's their changes between members that test them. The runs have a frozen core, and on our test molecules r²SCAN's 2p shifts of Al, Si, P and S were on average 6 to 7% larger than all-electron PySCF's, by up to 0.6 eV, and some metals' were off by as large a share or more. A small shift whose initial- and final-state parts nearly cancel can be off by a larger one. A member with unlike atoms of an element gives the sort that its note names. Unless the quantity names an element, that atom can be of another element from one member to the next, as the one that binds comes first. Outside metals each face has its own zero, its vacuum level, so a change of binding energy between faces includes that of their potentials, and spectra wouldn't show it as it stands. Members can differ in their site and coverage, and their own records have the known errors."], "members": [{"member": "BH3", "note": "3d5/2 of surface Ru bonded to H and 9 Ru, and to B of the species; its sort is unchecked against measurements", "r²SCAN": -0.26, "RPBE": -0.25, "PBEsol": -0.25}, {"member": "PH3", "note": "3d5/2 of surface Ru bonded to H and 9 Ru, and to P of the species; its sort is unchecked against measurements", "r²SCAN": -0.32, "RPBE": -0.3, "PBEsol": -0.32}, {"member": "AsH3", "note": "3d5/2 of surface Ru bonded to H and 9 Ru, and to As of the species; its sort is unchecked against measurements", "r²SCAN": -0.37, "RPBE": -0.36, "PBEsol": -0.37}], "agreement": {"margin": 0.1, "all methods": {"on_each_member's_sign": {"agree": 3, "disagree": 0}, "on_each_pair's_order": {"agree": 1, "disagree": 0, "too_close_to_tell": 2}}, "RPBE against r²SCAN": {"on_each_member's_sign": {"agree": 3, "disagree": 0}, "on_each_pair's_order": {"agree": 1, "disagree": 0, "too_close_to_tell": 2}, "mean_difference": 0.0133, "mean_absolute_difference_as_percent_of_the_mean_size": 4.2, "mean_absolute_difference_in_changes_between_members_as_percent_of_their_mean_size": null}, "PBEsol against r²SCAN": {"on_each_member's_sign": {"agree": 3, "disagree": 0}, "on_each_pair's_order": {"agree": 1, "disagree": 0, "too_close_to_tell": 2}, "mean_difference": 0.00333, "mean_absolute_difference_as_percent_of_the_mean_size": 1.1, "mean_absolute_difference_in_changes_between_members_as_percent_of_their_mean_size": null}}}]}